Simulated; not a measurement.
{"formula": "ScAl2", "space_group": "Fd-3m", "property": "relaxed structure and ground state", "method": {"name": "vdW-DF-cx", "program": "VASP 6.6.1", "in_general": "The crystal is relaxed with density functional theory in VASP, a plane-wave PAW code, using vdW-DF-cx, a nonlocal van der Waals functional, with spin. DFT starts from a learned potential's guess (PET-MAD or PET-OMat) where that lies near the starting structure, and from the starting structure too where the guess goes far. A few collinear magnetic orders are tried wherever a moment survives, and the relaxation keeps the starting symmetry unless such an order lowers it. All this is at 0 K, for perfectly ordered crystals, without zero-point energy, spin–orbit coupling or a Hubbard U. VASP gives the energies, forces and stresses, and our own optimiser moves the atoms and the cell, with the stress corrected for the finite cutoff."}, "values": {"volume_Å3_per_atom": 17.91, "density_g_per_cm3": 3.06, "formation_energy_eV_per_atom": -0.496, "band_gap_eV": 0.0, "magnetic_order": "none"}, "structure": {"origin_choice": 2, "cell": {"a": 7.547}, "sites": [["Sc", "8a", 0.125, 0.125, 0.125], ["Al", "16d", 0.5, 0.5, 0.5]], "relaxed_in": "vdW-DF-cx", "starting_structure": "a calculated one from the Materials Project", "before_relaxation": {"space_group": "Fd-3m", "origin_choice": 2, "cell": {"a": 7.555}, "sites": [["Sc", "8a", 0.125, 0.125, 0.125], ["Al", "16d", 0.5, 0.5, 0.5]]}}, "notes_on_the_results": {"notes": ["Relaxed ScAl₂: space group Fd-3m, 6 atoms in the primitive cell, 17.91 Å³ per atom, 3.06 g/cm³", "Neighbours: Sc has 12 Al at 3.13 Å and 4 Sc at 3.27 Å. Al has 6 Al at 2.67 Å and 6 Sc at 3.13 Å [icosahedron].", "Formation energy: −0.496 eV per atom, from hcp Sc (space group P6_3/mmc) and fcc Al (space group Fm-3m).", "Magnetism: no moments. No lower state came from starting with parallel spins.", "Band gap (vdW-DF-cx): none, so it is a metal. The density of states at the Fermi level, averaged over about 0.1 eV, is 0.62 per eV per atom."]}, "run_times": {"this_calculation": ["VASP, vdW-DF-cx single point, 4 runs (6 atoms): from 23 s (432 k-points) to 29 s (6×6×6 k-mesh, light settings) on 16 vCPUs, summing to 1.8 min.", "The learned potential PET-OMat, finite-difference Hessian to precondition DFT's relaxation (6 atoms): 10 s on 4 vCPUs (AMD EPYC).", "VASP, vdW-DF-cx relaxation (6 atoms, 6×6×6 k-mesh, 3 steps): 45 s on 16 vCPUs (AMD EPYC).", "VASP, vdW-DF-cx single point with band energies (6 atoms, 432 k-points, bands at 45 k-points): 38 s on 16 vCPUs (AMD EPYC).", "Together these used 52 vCPU-minutes."]}}